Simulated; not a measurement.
{"title": "Ligand exchange on a hydrogen-ended face, on Si(100)-(2×1), with one H on each dimer atom: InMe₂(dmp) binds at Si–H and loses Me as CH₄", "sort": "ligand exchange on a hydrogen-ended face", "process": "Steps of this sort occur in a precursor's half-cycle of atomic layer deposition. These molecules and this surface are one of many combinations that were calculated for comparison, and need not be a working process.", "equation": "Si–H* + InMe₂(dmp) → Si–InMe(dmp)* + CH₄", "notation": "A star marks what is bound to the surface. Me is methyl and dmp is 3-dimethylaminopropyl.", "surface": "Si(100)-(2×1), with one H on each dimer atom", "molecules": ["InMe₂(dmp), (3-dimethylaminopropyl)dimethylindium (DADI)", "CH₄, methane"], "series": [{"series": "on several surfaces: InMe₂(dmp) binds at X–H and loses Me as CH₄", "what_changes": "the surface", "here": "Si(100)-(2×1), with one H on each dimer atom"}, {"series": "on Si(100)-(2×1), with one H on each dimer atom: a precursor of In binds at Si–H and loses Me as CH₄", "what_changes": "the rest of the precursor", "here": "InMe₂(dmp)"}], "method": {"slab": "The slab was cut from the bulk crystal, with 7 atomic layers and an H-capped back. The lowest 2 layers and their H are held. The cell has r²SCAN+rVV10's own lattice constants. This is the flat monohydride, whereas a wafer that was last cleaned in HF is rougher and richer in H. For this record DFT relaxed all but the 32 held atoms of the slab's 80 (Si₅₆H₂₄), in a periodic cell of 10.87 by 10.87 Å at 90° (1.18 nm²) that is 30 Å high. Any DFT that went into making the slab beforehand, as for its lattice constants, was done in our DFT code, another plane-wave PAW code.", "dft": "Plane-wave PAW DFT in VASP 6.6.1, with a cutoff of 500 eV, a 2×2 mesh of k-points shifted from Γ by 0.5 and 0.5 of a step, Gaussian smearing of 0.01 eV and a dipole correction. Each gas is one molecule in a box, at the same cutoff. The PAW datasets are VASP's C_GW_new, H_GW, In_d, N_GW_new and Si, whose projectors are applied in real space on slabs. Structures were converged on r²SCAN+rVV10's own forces, to 0.03 eV/Å unless a doubt says otherwise, by our optimiser, in which a learned potential only chooses the next point. Each energy is then a single point from a fresh start, with its total moment held at a whole number. Where a closed shell on a slab had orbitals that polarise easily, or a narrow gap, a start with opposed moments was tried too, and a triplet if that won, if the gap was narrow or, in r²SCAN+rVV10, if one atom had filled and empty levels close together. A molecule with a small gap was tried at other total moments. Other methods began from r²SCAN+rVV10's moments, and on a slab kept an open shell's total. The lowest state is given, and that search can miss a lower one. The values in HSE06-D3(BJ), rev-vdW-DF2 and RPBE are such single points on r²SCAN+rVV10's structures, and not those methods' own minima or saddles. RPBE has no dispersion term, so can put a state that dispersion binds, as it does a large adsorbed molecule, far too high. Short launches in RPBE start each run, seed its spins, and print the charges of r²SCAN+rVV10's orbitals, which they then hold still. Their energies and forces, of which VASP can warn, aren't used.", "search": "Paths were searched with the potential PET-MAD (PET-MAD-S 1.6, learned from r²SCAN without spin), with D3(BJ) added. From 2 choices of reacting atoms it relaxed 277 poses with the bonds half made, tried to climb from 34 of them to saddles, and drove the bonds from 20 other starts, and found 20 paths, repeats included. A second learned potential made 166 further searches for saddles and relaxed 200 poses of the adsorbed gas. The path that is given began as the second potential's proposal. 4 of the lowest paths were then tried in DFT. The record gives one that runs downhill from the gas if there is one, and otherwise the lowest, preferring those without side reactions. Each saddle has a negative curvature in DFT, and was followed down on both sides. A lower path, or another reaction altogether, may exist. Any barrier between the gas and the path's start wasn't searched for in DFT.", "clusters": "A value “on a cluster” is the slab's in HSE06-D3(BJ), plus the named method's less HSE06-D3(BJ)'s on C7H28InNSi4, which is cut from each structure around the reacting atoms, with H on its 8 cut bonds. A gas is its own cluster. Those runs are PySCF's, all-electron and scalar-relativistic (X2C), with density fitting and no counterpoise correction. The functionals are in x2c-TZVPPall with added diffuse functions, and the VV10 and rVV10 terms are evaluated on densities that were converged without them. Whatever the cluster leaves out, such as most of a molecule's binding by dispersion, stays the hybrid's. As a test of the cut, the change from r²SCAN+rVV10 to HSE06-D3(BJ) in the barrier differs by 0.01 eV between cluster and slab, or 1% of that value. In six other cases, ωB97M-V's values on a cluster lay a mean 0.07 eV (6%) from its values on the whole slab in our DFT code, mostly binding more, and 0.19 eV (25%) for one adsorption.", "zero_point_terms": "They are harmonic, from the vibrations of 19 atoms at and around the reacting bonds, with all the others held. Each is for r²SCAN+rVV10's own states, and needn't suit a method whose value is between others. None is given for a value whose free molecule isn't wholly among those atoms. DFT's are from central differences of 0.03 Å, which soften the turning of an X–H, so that a free H₂'s or HF's reads up to about 200i cm⁻¹. "}, "known_errors": ["This sort of step hasn't been checked against measurements. Where 17 of our saddles' energies from the gas were set against experiments, mostly for small molecules on silicon and metals, r²SCAN+rVV10 was off by 0.38 eV on average (70% of their mean size), and too low in 16. On the same structures the error was 0.30 eV (55%) in rev-vdW-DF2, 0.28 eV (51%) in RPBE. These checks, and any counts of repeated searches, are from calculations in our DFT code, another code. On our DFT code's structures for 81 cases, VASP's barriers and energies differed from that code's by a mean 0.016 eV in r²SCAN+rVV10 (1.4% of their mean size), by 0.009 eV or less in HSE06-D3(BJ) and RPBE (under 1%), and by 0.031 eV in rev-vdW-DF2 (3%). In the 38 quickest of 64 cases that were repeated whole, r²SCAN+rVV10's values differed by a median 0.013 eV (1%). But three of those searches ended with another path or site, and had values up to fourfold, or 1.5 eV, apart.", "In 97 random steps of this kind, searched with one potential, a second search with twice the tries found a path more than 0.1 eV lower, or one with no barrier, in 16, where barriers averaged 0.9 eV. Three slower ones hadn't ended, and neither search can find a mechanism that wasn't among its routes.", "In our DFT code, a finer k-mesh moved barriers and reaction energies by under 0.01 eV on average (under 1%), and by 0.17 eV at most.", "Energies are electronic ones, extrapolated to no smearing, with no zero-point, thermal or entropy terms and no spin–orbit coupling. They hold for this slab and coverage, and the slab's size wasn't varied for this case."], "doubts": ["Some of these results are doubtful; see the notes after them."], "reacting_bonds": {"site_and_mechanism": "at a SiH bonded to three Si, with that group's own hydrogen", "bonds_to_form": ["H79–C82", "In81–Si55"], "bonds_to_break": ["Si55–H79", "In81–C82"]}, "outcome": "One saddle was found on the path.", "values": [{"quantity": "barrier", "definition": "The energy of the saddle less that of the adsorbed complex. The path itself starts 0.07 eV above the latter, and no barrier between those two was calculated.", "eV": {"r²SCAN+rVV10": 1.23, "HSE06-D3(BJ)": 1.29, "rev-vdW-DF2": 1.18, "RPBE": 1.35, "ωB97M-V on a cluster": 1.58}, "agreement": "The slab's 3 methods with dispersion span 0.11 eV, or 9% of r²SCAN+rVV10's value.", "zero_point_term_to_add_eV": {"r²SCAN+rVV10": -0.04}}, {"quantity": "saddle's energy from the gas", "definition": "The energy of the saddle less that of the reactants apart. It's negative where the saddle lies below the gas's level.", "eV": {"r²SCAN+rVV10": 0.68, "HSE06-D3(BJ)": 0.61, "rev-vdW-DF2": 0.63, "RPBE": 1.76, "ωB97M-V on a cluster": 0.95}, "agreement": "The slab's 3 methods with dispersion agree on the sign, and span 0.07 eV, or 10% of r²SCAN+rVV10's value. RPBE, without dispersion, has the same sign as r²SCAN+rVV10."}, {"quantity": "reverse barrier", "definition": "The energy of the saddle less that of the path's end.", "eV": {"r²SCAN+rVV10": 2.02, "HSE06-D3(BJ)": 2.11, "rev-vdW-DF2": 1.94, "RPBE": 1.91, "ωB97M-V on a cluster": 2.29}, "agreement": "The slab's 3 methods with dispersion span 0.17 eV, or 8% of r²SCAN+rVV10's value.", "zero_point_term_to_add_eV": {"r²SCAN+rVV10": -0.18}}, {"quantity": "largest rise", "definition": "Each method's own largest rise from one state to a later one, between the reactants and the products, among the states that it calculated. In r²SCAN+rVV10 it's from the adsorbed complex to the saddle.", "eV": {"r²SCAN+rVV10": 1.23, "HSE06-D3(BJ)": 1.29, "rev-vdW-DF2": 1.18, "RPBE": 1.76, "ωB97M-V on a cluster": 1.58}, "agreement": "The slab's 3 methods with dispersion span 0.11 eV, or 9% of r²SCAN+rVV10's value.", "zero_point_term_to_add_eV": {"r²SCAN+rVV10": -0.04}}, {"quantity": "adsorption energy", "definition": "The energy of the adsorbed complex less that of the reactants apart. It's negative where the gas binds, before it reacts. Only places near the reacting sites were searched.", "eV": {"r²SCAN+rVV10": -0.55, "HSE06-D3(BJ)": -0.68, "rev-vdW-DF2": -0.54, "RPBE": 0.41, "ωB97M-V on a cluster": -0.64}, "agreement": "The slab's 3 methods with dispersion agree on the sign, and span 0.14 eV, or 25% of r²SCAN+rVV10's value. RPBE, without dispersion, has the opposite sign to r²SCAN+rVV10."}, {"quantity": "reaction energy", "definition": "The energy of the products apart less that of the reactants apart. It's negative where the step releases energy. The surface after was relaxed from this path's end, and may not be in its lowest form.", "eV": {"r²SCAN+rVV10": -1.41, "HSE06-D3(BJ)": -1.61, "rev-vdW-DF2": -1.42, "RPBE": -0.78, "ωB97M-V on a cluster": -1.44}, "agreement": "The slab's 3 methods with dispersion agree on the sign, and span 0.20 eV, or 14% of r²SCAN+rVV10's value. RPBE, without dispersion, has the same sign as r²SCAN+rVV10."}, {"quantity": "reaction energy to the lowest product found", "definition": "The same equation's energy, to the lowest product of a separate search over sites and conformers, which a learned potential proposed and DFT relaxed. No path to that product was calculated. This case's series take this value. Its route or site, before it relaxed: at a SiH bonded to three Si, with that group's own hydrogen. In it Si55 is bonded to Si42, Si47, Si54 and In81; In81 is bonded to C82, C90, N93 and Si55.", "eV": {"r²SCAN+rVV10": -1.48, "HSE06-D3(BJ)": -1.68, "rev-vdW-DF2": -1.49, "RPBE": -0.77}, "agreement": "The slab's 3 methods with dispersion agree on the sign, and span 0.20 eV, or 14% of r²SCAN+rVV10's value. RPBE, without dispersion, has the same sign as r²SCAN+rVV10."}, {"quantity": "reaction energy before anything leaves", "definition": "The energy of the path's end less that of the reactants apart.", "eV": {"r²SCAN+rVV10": -1.34, "HSE06-D3(BJ)": -1.5, "rev-vdW-DF2": -1.31, "RPBE": -0.14, "ωB97M-V on a cluster": -1.35}, "agreement": "The slab's 3 methods with dispersion agree on the sign, and span 0.19 eV, or 14% of r²SCAN+rVV10's value. RPBE, without dispersion, has the same sign as r²SCAN+rVV10."}, {"quantity": "desorption energy of what leaves", "definition": "The energy of the products apart less that of the path's end. It includes the surface's relaxation afterwards, and no barrier to it was searched for.", "eV": {"r²SCAN+rVV10": -0.08, "HSE06-D3(BJ)": -0.11, "rev-vdW-DF2": -0.11, "RPBE": -0.63, "ωB97M-V on a cluster": -0.09}, "agreement": "The slab's 3 methods with dispersion agree on the sign, and span 0.03 eV. RPBE, without dispersion, has the same sign as r²SCAN+rVV10.", "zero_point_term_to_add_eV": {"r²SCAN+rVV10": -0.06}}], "rate_constants": {"about": "log₁₀ of rates in s⁻¹ over one saddle at one site, by harmonic transition-state theory. Each takes its method's energies, and r²SCAN+rVV10's quantum vibrations of the atoms that the zero-point terms cover, with those under 50 cm⁻¹ raised to that. The spread is that of the methods with dispersion. It isn't the whole error, since tunnelling, other paths, anharmonic motion and the other atoms' entropy are left out. None is given where a barrier is too low for the theory, or from a molecule that the method binds by under 3kT. They haven't been checked against measurements, and aren't rates of growth or etching.", "tables": [{"of": "From the adsorbed complex over the saddle. The molecule can desorb instead, so this doesn't rank gases by how readily they react.", "rates": [{"celsius": 100, "log10_per_second": {"r²SCAN+rVV10": -3.4, "HSE06-D3(BJ)": -4.1, "rev-vdW-DF2": -2.7, "RPBE": null, "ωB97M-V on a cluster": -8.2}, "spread_in_decades": 5.5}, {"celsius": 200, "log10_per_second": {"r²SCAN+rVV10": 0.0, "HSE06-D3(BJ)": -0.5, "rev-vdW-DF2": 0.6, "RPBE": null, "ωB97M-V on a cluster": -3.7}, "spread_in_decades": 4.3}, {"celsius": 300, "log10_per_second": {"r²SCAN+rVV10": 2.3, "HSE06-D3(BJ)": 1.8, "rev-vdW-DF2": 2.8, "RPBE": null, "ωB97M-V on a cluster": -0.8}, "spread_in_decades": 3.6}, {"celsius": 400, "log10_per_second": {"r²SCAN+rVV10": 3.9, "HSE06-D3(BJ)": 3.4, "rev-vdW-DF2": 4.3, "RPBE": null, "ωB97M-V on a cluster": 1.2}, "spread_in_decades": 3.1}]}]}, "notes": ["HSE06-D3(BJ)'s exact exchange is on VASP's coarser grid (PRECFOCK = Fast). "], "states": {"about": "All of these are r²SCAN+rVV10's, unless a key names another method. An atom's number is its place in the cell, and a bonded neighbour is any atom within about 1.3 times the sum of the covalent radii, which at a saddle can be a mere contact. Energies count from the surface before the step, with any arriving gas far away. An imaginary wavenumber is from DFT's curvature along a direction that the optimiser's model gave, so its size is roughly a lower limit. Stiff vibrations are the harmonic ones above 1300 cm⁻¹, of the atoms around the reacting bonds alone. A slab's gap and edges are those of the whole thin slab at its k-points, surface states and underside included, so they aren't the material's own. Those points omit Γ, so they can overstate even the slab's gap, and serve only to compare states. Where a molecule has no bound empty level, its LUMO is a state of its box. The dipole is the whole cell's, and is positive where its positive end is on top. Bader's charges are left out where their basins were doubtful, and on a slab with covalent bonds between like atoms, where their signs can mislead. Hirshfeld's are on another scale, and are usually several times smaller. ", "in_order": [{"state": "the surface before the step", "is": "a minimum", "lengths_Å": {"Si55–H79": 1.49}, "stiff_vibrations_per_cm": [2152, 2159], "bonded_neighbours_Å": {"Si55": "H79 1.49, Si47 2.35, Si42 2.36, Si54 2.41", "H79": "Si55 1.49"}, "hirshfeld_charges_e": {"Si55": 0.07, "H79": -0.07}, "gap_eV": {"r²SCAN+rVV10": 1.69, "HSE06-D3(BJ)": 2.12}, "band_edges_from_the_vacuum_eV": {"r²SCAN+rVV10": {"highest_filled": -5.26, "lowest_empty": -3.56}, "HSE06-D3(BJ)": {"highest_filled": -5.5, "lowest_empty": -3.38}}, "dipole_e_Å": 0.04}, {"state": "the arriving gas", "is": "a molecule of InC₇H₁₈N", "lengths_Å": {"In81–C82": 2.18}, "bonded_neighbours_Å": {"In81": "C86 2.18, C82 2.18, C90 2.20, N93 2.42", "C82": "H85 1.09, H84 1.09, H83 1.09, In81 2.18"}, "hirshfeld_charges_e": {"In81": 0.46, "C82": -0.27}, "homo_lumo_gap_eV": {"r²SCAN+rVV10": 4.9, "HSE06-D3(BJ)": 5.14}}, {"state": "the adsorbed complex", "is": "a minimum off the path, the lowest that was found with the gas whole, which may lie at another site", "energy_eV": -0.55, "lengths_Å": {"In81–C82": 2.19, "In81–H79": 2.57, "In81–Si55": 4.01}, "bonded_neighbours_Å": {"Si55": "H79 1.50, Si47 2.35, Si42 2.35, Si54 2.40", "H79": "Si55 1.50", "In81": "C86 2.18, C82 2.19, C90 2.21, N93 2.43", "C82": "H84 1.09, H85 1.09, H83 1.09, In81 2.19"}, "hirshfeld_charges_e": {"Si55": 0.08, "H79": -0.07, "In81": 0.43, "C82": -0.27}, "gap_eV": {"r²SCAN+rVV10": 1.69, "HSE06-D3(BJ)": 2.12}, "dipole_e_Å": 0.42}, {"state": "the path's start", "is": "a minimum", "energy_eV": -0.48, "lengths_Å": {"H79–C82": 3.1, "In81–Si55": 3.89, "Si55–H79": 1.49, "In81–C82": 2.19}}, {"state": "the saddle", "is": "a saddle", "energy_eV": 0.68, "lengths_Å": {"H79–C82": 1.5, "In81–Si55": 3.13, "Si55–H79": 1.84, "In81–C82": 2.43}, "angles_deg": {"Si55–H79–C82": 167, "In81–C82–H79": 57, "H79–Si55–In81": 39, "C82–In81–Si55": 72}, "imaginary_wavenumber_per_cm": 1211, "bonded_neighbours_Å": {"Si55": "H79 1.84, Si47 2.37, Si42 2.37, Si54 2.40, In81 3.13", "H79": "Si55 1.84, In81 2.04", "In81": "H79 2.04, C86 2.14, C90 2.15, C82 2.43, N93 2.52, Si55 3.13", "C82": "H85 1.09, H83 1.09, H84 1.10, In81 2.43"}, "hirshfeld_charges_e": {"Si55": -0.02, "H79": -0.02, "In81": 0.47, "C82": -0.21}, "gap_eV": {"r²SCAN+rVV10": 1.61, "HSE06-D3(BJ)": 2.04}, "dipole_e_Å": 1.0}, {"state": "the path's end", "is": "a minimum", "energy_eV": -1.34, "lengths_Å": {"H79–C82": 1.09, "In81–Si55": 2.64, "Si55–H79": 4.0, "In81–C82": 4.05}, "bonded_neighbours_Å": {"Si55": "Si42 2.38, Si47 2.39, Si54 2.41, In81 2.64", "H79": "C82 1.09", "In81": "C86 2.19, C90 2.20, N93 2.43, Si55 2.64", "C82": "H84 1.09, H79 1.09, H85 1.09, H83 1.09"}, "hirshfeld_charges_e": {"Si55": -0.04, "H79": 0.02, "In81": 0.37, "C82": -0.16}, "gap_eV": {"r²SCAN+rVV10": 1.69, "HSE06-D3(BJ)": 2.12}, "dipole_e_Å": 0.62}, {"state": "the surface after the step", "is": "a minimum", "lengths_Å": {"In81–Si55": 2.62}, "bonded_neighbours_Å": {"Si55": "Si47 2.37, Si42 2.37, Si54 2.42, In81 2.62", "In81": "C86 2.18, C90 2.20, N93 2.42, Si55 2.62"}, "hirshfeld_charges_e": {"Si55": -0.05, "In81": 0.37}, "gap_eV": {"r²SCAN+rVV10": 1.69, "HSE06-D3(BJ)": 2.12}, "band_edges_from_the_vacuum_eV": {"r²SCAN+rVV10": {"highest_filled": -4.37, "lowest_empty": -2.67}, "HSE06-D3(BJ)": {"highest_filled": -4.62, "lowest_empty": -2.49}}, "dipole_e_Å": 0.62}, {"state": "the leaving gas", "is": "a molecule of CH₄", "lengths_Å": {"H79–C82": 1.09}, "bonded_neighbours_Å": {"H79": "C82 1.09", "C82": "H85 1.09, H83 1.09, H84 1.09, H79 1.09"}, "hirshfeld_charges_e": {"H79": 0.04, "C82": -0.16}, "homo_lumo_gap_eV": {"r²SCAN+rVV10": 9.68, "HSE06-D3(BJ)": 10.15}}]}, "structures": {"about": "Positions in Å of the reacting groups and the atoms that hold them, with the vacuum along +z. The slab is periodic in its plane, so two bonded atoms may be printed a cell apart. The minima and saddles are r²SCAN+rVV10's.", "the path's start": "Si42 6.87 9.43 13.74; Si47 9.60 12.16 13.71; Si54 10.37 8.66 14.93; Si55 8.68 10.36 14.91; H79 8.35 10.77 16.31; In81 7.45 9.99 18.59; C82 9.11 11.24 19.28; H83 9.96 11.16 18.59; H84 9.46 10.93 20.27; H85 8.83 12.30 19.33; C86 7.79 7.83 18.60; H87 8.50 7.56 17.81; H88 8.24 7.53 19.55; H89 6.88 7.26 18.44; C90 5.81 11.02 17.53; C91 4.60 11.09 18.46; C92 5.01 11.32 19.91; N93 5.90 10.26 20.43; C94 5.17 9.01 20.63; C95 6.53 10.68 21.68; H96 6.18 12.02 17.30; H97 5.55 10.55 16.58; H98 3.92 11.91 18.19; H99 4.00 10.18 18.38; H100 5.57 12.26 19.98; H101 4.12 11.41 20.57; H102 5.87 8.24 20.99; H103 4.75 8.66 19.69; H104 4.36 9.13 21.37; H105 7.21 9.90 22.03; H106 5.79 10.88 22.46; H107 7.12 11.59 21.50", "the saddle": "Si42 6.91 9.45 13.75; Si47 9.57 12.12 13.74; Si54 10.37 8.68 14.91; Si55 8.67 10.37 15.06; H79 8.70 10.96 16.81; In81 7.28 9.89 17.83; C82 9.01 11.58 18.14; H83 10.08 11.42 17.96; H84 8.85 11.45 19.22; H85 8.74 12.60 17.87; C86 8.21 8.06 18.44; H87 9.02 7.80 17.76; H88 8.62 8.18 19.45; H89 7.48 7.25 18.45; C90 5.61 11.05 17.11; C91 4.63 11.37 18.23; C92 5.31 11.62 19.56; N93 6.15 10.49 20.00; C94 5.35 9.30 20.29; C95 6.94 10.85 21.17; H96 6.08 11.96 16.72; H97 5.13 10.55 16.27; H98 4.04 12.27 17.98; H99 3.89 10.57 18.33; H100 5.98 12.49 19.47; H101 4.57 11.85 20.35; H102 6.00 8.50 20.63; H103 4.83 8.96 19.39; H104 4.60 9.50 21.07; H105 7.63 10.04 21.41; H106 6.30 11.04 22.04; H107 7.52 11.75 20.96", "the path's end": "Si42 6.91 9.46 13.73; Si47 9.57 12.12 13.81; Si54 10.36 8.66 14.92; Si55 8.65 10.34 15.10; H79 8.55 14.23 16.02; In81 7.95 10.02 17.63; C82 8.48 14.00 17.09; H83 9.28 14.53 17.61; H84 8.59 12.93 17.22; H85 7.51 14.32 17.46; C86 7.91 7.92 18.25; H87 7.07 7.39 17.79; H88 8.83 7.39 17.97; H89 7.79 7.88 19.33; C90 6.85 11.34 18.99; C91 7.72 11.44 20.24; C92 9.18 11.73 19.90; N93 9.79 10.67 19.07; C94 10.20 9.54 19.91; C95 10.96 11.17 18.35; H96 6.66 12.33 18.56; H97 5.87 10.90 19.23; H98 7.38 12.23 20.92; H99 7.66 10.51 20.82; H100 9.23 12.66 19.33; H101 9.79 11.87 20.81; H102 10.56 8.72 19.28; H103 9.36 9.17 20.49; H104 11.00 9.84 20.60; H105 11.38 10.37 17.73; H106 11.74 11.52 19.04; H107 10.67 12.00 17.70"}, "notes_on_the_results": {"doubts": ["The products apart lie below the path's end, so the surface or the molecule has rearranged, and the desorption energy is no plain binding energy."]}, "run_times": ["search for the step's paths with the learned potential PET-MAD and D3(BJ) (107 atoms): 3,873 s on 16 vCPUs (AMD EPYC).", "first guesses at the step's saddles with the learned potential PET-MAD and D3(BJ) (107 atoms): 542 s on 16 vCPUs (AMD EPYC).", "searches for saddles and their ends with a learned potential, and not DFT, 3 runs (107 atoms): 29 to 111 s each on one shared H100.", "relaxations with a learned potential, and not DFT, 2 runs (102 to 107 atoms): 31 to 49 s each on one shared H100.", "checks of the proposed structures with the learned potential PET-MAD and D3(BJ), 2 runs (107 atoms): 38 to 75 s each on 8 vCPUs (AMD EPYC, Intel Xeon).", "search for the lowest product with the learned potential PET-MAD and D3(BJ) (107 atoms): 569 s on 16 vCPUs (AMD EPYC).", "single points of a molecule or a capped cluster in HSE06-D3(BJ), ωB97M-V, r²SCAN+rVV10, in a triple-zeta basis, in PySCF, 3 runs (5 to 27 atoms): 9 to 209 s each on 8 vCPUs (AMD EPYC).", "single points of a molecule or a capped cluster in HSE06-D3(BJ), ωB97M-V, r²SCAN+rVV10, in a triple-zeta basis, in PySCF, 4 runs (36 to 41 atoms): 265 to 495 s each on 16 vCPUs (AMD EPYC, Intel Xeon)."]}